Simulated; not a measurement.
{"formula": "C12H36Cl2P4W", "space_group": "I-42m", "property": "magnetic ordering temperature, exchange couplings and magnons", "method": {"name": "r²SCAN+rVV10 fit to collinear orders' energies, with a classical Monte Carlo", "program": "The DFT code and UppASD 6.0.2", "known_error": "On insulators in our tests, it came within a quarter of the measured ordering temperature for 8 of 17, and was mostly too high."}, "notes": ["These values belong to the calculated collinear order, which may well not be the real one, and another order would have others.", "The couplings are from the energies of collinear orders, with the relaxed crystal held. 6 runs were made, in cells of up to 110 atoms. The k-meshes have 8 to 15 points.", "The model leaves out anisotropy, which can hold a collinear order against a small gain.", "The Curie–Weiss temperature is much rougher than an ordering temperature, and can have the wrong sign where couplings compete.", "A coupling's neighbours are the number of such pairs that an atom of its first site has, on average.", "With the same couplings, quantum spins S would have mean-field and Curie–Weiss temperatures (S + 1)/S times as large as these classical ones.", "The values leave out spin–orbit coupling.", "The remaining notes are on the crystal's structure and ground state.", "Without a U, the gap in r²SCAN+rVV10 of a compound with moments on an open d shell can be several times too narrow.", "With spin–orbit coupling a gap in r²SCAN+rVV10 is usually too narrow, so it needn't be nearer the real one than the gap without.", "The magnetic orders were compared without spin–orbit coupling, which is strong on W, and can change which is lowest.", "r²SCAN+rVV10 can choose the wrong magnetic order, or give one to a crystal that really has none."], "caution": "Some of these results are doubtful; see the notes after them.", "values": {"curie_temperature_K": null, "mean_field_temperature_K": null, "curie_weiss_temperature_K": -1.3, "model_keeps_the_order": false, "magnon_bandwidth_meV": null, "mean_spins_with_what_they_induce_μB": {"W": 2.0}, "chief_couplings": [{"pair": "W–W", "distance_Å": 8.91, "neighbours": 8, "J_meV": -0.04}, {"pair": "W–W", "distance_Å": 9.37, "neighbours": 4, "J_meV": 0.0}]}, "structure": {"cell": {"a": 9.37, "c": 11.925}, "sites": [["W", "2a", 0, 0, 0], ["C", "8i", 0.2295, 0.2295, 0.4159], ["C", "16j", 0.1287, 0.3371, 0.1193], ["P", "8i", 0.1833, 0.1833, 0.0345], ["H", "8i", 0.1508, 0.1508, 0.4436], ["H", "16j", 0.0547, 0.404, 0.0725], ["H", "16j", 0.0739, 0.2977, 0.1938], ["H", "16j", 0.0992, 0.2789, 0.6444], ["H", "16j", 0.1904, 0.3231, 0.8643], ["Cl", "4e", 0, 0, 0.2073]], "relaxed_in": "r²SCAN+rVV10", "starting_structure": "a calculated one from the Materials Project"}, "ground_state": {"method": "r²SCAN+rVV10", "program": "dft", "energy_above_hull_meV_per_atom": 48, "magnetic_order": "ferromagnetic", "kind_of_order_is_decided_in_this_method": false}, "notes_on_the_results": {"notes": ["They are fitted to E = −Σ J e·e over pairs of unit vectors, so a positive J favours parallel spins. There are 2 couplings, out to 9.4 Å, which take in those of longer bonds. The fit misses the energies by 0.00 meV per spin, where those energies span 0.33 meV per spin. One of the orders lies 0.33 meV per spin below the calculated order.", "All of one atom's couplings add up to: W −0.34 meV.", "Cooled in UppASD, the model ends in another collinear order, 0.33 meV per spin below this order. In that state the W–W pairs at 8.91 Å that are parallel in this order have a mean cosine of −1.00.", "In a classical Monte Carlo (UppASD) the cooled state orders at 0.93 K, against 1.2 K in mean field. Since that state isn't the collinear order that was calculated, neither of its temperatures is given as a value. The order's stiffness depends on distant couplings, which stand in for all longer ones, so the Monte Carlo's figure is rough.", "The remaining notes are on the crystal's structure and ground state.", "The magnetic order is undecided, since the lowest states are too close to rank with confidence. The spins lie 8.9 Å or more apart and hardly couple, so they would be paramagnetic at all but the lowest temperatures.", "The gap depends on the order: in r²SCAN+rVV10 and on the same k-points, another state, with opposed spins and no net moment, has a gap that is 0.09 eV wider."]}, "run_times": {"this_property": ["r²SCAN+rVV10 single point, 6 runs (110 atoms, spin-polarised): from 17 s (8 k-points) to 31 s (15 k-points) on 16 vCPUs (Intel Xeon), summing to 2.2 min.", "UppASD, classical Heisenberg Monte Carlo temperature scan with the model's ground state (1 spin and 6 couplings per cell, supercells of some thousands of spins): 33 s on 16 vCPUs (AMD EPYC).", "Together these used 45 vCPU-minutes."]}}